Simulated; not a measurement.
{"formula": "Y3NTe3", "space_group": "P2_1/c", "property": "Seebeck coefficient against doping and temperature", "of": {"carriers": "electrons"}, "method": {"name": "Boltzmann equation at a constant relaxation time, on HSE06's bands with spin–orbit coupling, as our own script fitted them to its levels and r²SCAN's", "program": "The DFT code and BoltzTraP2 26.3.1", "known_error": "In our only tests with gaps over 1 eV in r²SCAN, on three oxides and TiCoSb, whose gaps reach 2.2 eV, it fell short of all 14 measured coefficients, typically by a third. Our checks add no k-points between the lines that a note describes, so a value can occasionally be off by several times what they show, above all where many bands cross near an edge, as in a supercell."}, "notes": ["Each mass is that of one parabolic band with as many electrons and the same conductivity or Seebeck coefficient.", "The values without an axis are for grains of all orientations side by side. In so low a symmetry the axes are the conductivity's principal ones, which are found anew at each doping and temperature.", "While one sign of carrier conducts, the coefficient depends on how the relaxation time changes with energy, and not on its length. The second set of values has scattering in proportion to the density of states, which in doped crystals missed measurements by more, nearly always falling short, and sometimes had the wrong sign.", "The highest power factor is sought among the dopings of 10¹⁷ to 10²¹ per cm³ that give the coefficient the carriers' own sign, and leave the Fermi level within 0.5 eV of the gap.", "Doping only moves the Fermi level in the static crystal's bands, which is crude at 10²¹ per cm³. Phonon drag and polarons are left out, and whether the crystal can be so doped or so heated isn't calculated.", "The remaining notes are on the crystal's structure and ground state.", "The gap in r²SCAN+rVV10 is typically 20 to 30% too narrow, by our tests.", "With spin–orbit coupling a gap in r²SCAN+rVV10 is usually too narrow, so it needn't be nearer the real one than the gap without."], "caution": "The crystal's structure or ground state is in some doubt; see the notes after the results.", "structure": {"cell": {"a": 8.086, "b": 11.914, "c": 8.629, "beta": 108.86}, "sites": [["Y", "4e", 0.1028, 0.0236, 0.3622], ["Y", "4e", 0.2668, 0.7095, 0.1547], ["Y", "4e", 0.3391, 0.0882, 0.7952], ["N", "4e", 0.1734, 0.5349, 0.1238], ["Te", "4e", 0.0083, 0.234, 0.6871], ["Te", "4e", 0.2757, 0.5202, 0.5862], ["Te", "4e", 0.4536, 0.1916, 0.517]], "relaxed_in": "r²SCAN+rVV10", "starting_structure": "a calculated one from the Materials Project"}, "values": {"net_doping_per_cm3": [1e+18, 1e+19, 1e+20, 1e+21], "seebeck_coefficient_microvolt_per_K": {"300 K": [-548, -352, -171, -53], "600 K": [-647, -449, -256, -92], "900 K": [-697, -499, -303, -120]}, "seebeck_coefficient_with_scattering_by_density_of_states_microvolt_per_K": {"300 K": [-476, -281, -109, -14], "600 K": [-574, -377, -187, -44], "900 K": [-632, -435, -241, -75]}, "seebeck_coefficient_by_axis_microvolt_per_K": {"best conducting": {"300 K": [-549, -353, -173, -49], "600 K": [-646, -448, -255, -88], "900 K": [-695, -497, -301, -117]}, "second": {"300 K": [-543, -347, -172, -54], "600 K": [-647, -450, -257, -80], "900 K": [-689, -491, -294, -101]}, "third": {"300 K": [-552, -355, -165, -64], "600 K": [-647, -449, -256, -118], "900 K": [-711, -513, -318, -148]}}, "conductivity_over_relaxation_time_1e18_per_ohm_m_s": {"300 K": [0.026, 0.26, 2.5, 18], "600 K": [0.022, 0.21, 2.1, 16], "900 K": [0.018, 0.18, 1.7, 14]}, "conductivity_over_relaxation_time_by_axis_1e18_per_ohm_m_s": {"best conducting": {"300 K": [0.042, 0.42, 4.1, 29], "600 K": [0.035, 0.35, 3.4, 26], "900 K": [0.029, 0.29, 2.8, 22]}, "second": {"300 K": [0.019, 0.19, 1.8, 15], "600 K": [0.016, 0.16, 1.6, 12], "900 K": [0.013, 0.13, 1.3, 9.8]}, "third": {"300 K": [0.016, 0.16, 1.6, 9.0], "600 K": [0.013, 0.13, 1.2, 9.4], "900 K": [0.011, 0.11, 1.1, 9.1]}}, "undoped_seebeck_coefficient_microvolt_per_K": {"900 K": 420}, "undoped_seebeck_coefficient_with_scattering_by_density_of_states_microvolt_per_K": {"900 K": 836}, "undoped_seebeck_coefficient_by_axis_microvolt_per_K": {"best conducting": {"900 K": 528}, "second": {"900 K": 295}, "third": {"900 K": 349}}, "undoped_conductivity_over_relaxation_time_1e18_per_ohm_m_s": {"900 K": 0.00026}, "undoped_conductivity_over_relaxation_time_by_axis_1e18_per_ohm_m_s": {"best conducting": {"900 K": 0.00038}, "second": {"900 K": 0.00023}, "third": {"900 K": 0.00017}}, "undoped_carriers_of_each_sign_per_cm3": {"900 K": 4100000000000000.0}, "fermi_level_above_the_conduction_band_bottom_eV": {"300 K": [-0.1, -0.03, 0.04, 0.19], "600 K": [-0.26, -0.14, -0.01, 0.17], "900 K": [-0.45, -0.27, -0.08, 0.14]}, "conductivity_mass_in_electron_masses": {"300 K": [1.1, 1.1, 1.1, 1.6], "600 K": [1.3, 1.3, 1.4, 1.8], "900 K": [1.6, 1.6, 1.6, 2.1]}, "seebeck_mass_in_electron_masses": {"300 K": [1.5, 1.5, 1.6, 1.8], "600 K": [1.6, 1.6, 1.7, 1.6], "900 K": [1.6, 1.6, 1.6, 1.5]}, "highest_power_factor_over_relaxation_time_1e10_W_per_m_K2_s": {"300 K": 7.6, "600 K": 17, "900 K": 23}, "doping_at_that_power_factor_per_cm3": {"300 K": 2e+20, "600 K": 4e+20, "900 K": 5e+20}, "seebeck_coefficient_at_that_power_factor_microvolt_per_K": {"300 K": -138, "600 K": -160, "900 K": -175}, "gap_of_these_bands_eV": 1.6}, "ground_state": {"method": "r²SCAN+rVV10", "program": "dft", "energy_above_hull_meV_per_atom": 0, "magnetic_order": "none"}, "notes_on_the_results": {"notes": ["The bands are r²SCAN's, corrected by a fit to HSE06's own levels at 34 k-points. Near the edges the fit misses a point that is left out of it by about 2 meV, on average.", "The bands have a gap of 1.60 eV, against a gap of 1.30 eV in r²SCAN with spin–orbit coupling.", "Within 0.3 eV of their bottom, the conduction bands have minima at the zone-boundary point k = (0.5, 0, 0) (one valley), at Γ (one valley, 0.04 eV higher) and at the zone-boundary point k = (0, 0, 0.5) (one valley, 0.17 eV higher). Here k is in the reciprocal axes of the conventional cell. Valleys with a barrier of under 15 meV between them count as one. Where two bands cross, the interpolation can make the crossing look like a valley.", "The sums count the calculated bands' states within 1.2 eV of the band edges, with BoltzTraP2's limit on the Fermi function's argument (fd._FD_XMAX) set to 60. For the second set, our script finds the mean squared velocity at each energy in bins of 0.005 meV, on up to eight randomly shifted k-meshes.", "BoltzTraP2 interpolated the bands from 666 k-points that symmetry leaves distinct, and misses further points near the edges by about 1 meV. The crystal's lattice planes lie up to 11.9 Å apart, so each k-point near a band edge was put on a line of 16 across the zone, at right angles to those planes. As a check, the sums were repeated with lines of half as many, and with a Fourier series that is smoother from one line to the next, each time with other random shifts. That changes the given tables of Seebeck coefficients and conductivities by 2% or less, with a coefficient's size taken as at least 86 μV/K and at most 500.", "The undoped values hang on the gap, and the coefficient above all on the assumption that electrons and holes have the same relaxation time. At 900 K they hold only for a perfect crystal, since a real one's defects can outnumber so few carriers. At 300 and 600 K so few carriers cross the gap that they aren't given.", "The remaining notes are on the crystal's structure and ground state.", "The ground state's band edges weren't searched for again with spin–orbit coupling, so its gap with that may be too wide."]}, "run_times": {"this_property": ["r²SCAN single point (28 atoms, 12 k-points): 27 s on 4 vCPUs (AMD EPYC).", "r²SCAN single point (28 atoms, 48 k-points): 18 s on 16 vCPUs (AMD EPYC).", "r²SCAN single point with band energies, 2 runs (28 atoms, 12 k-points): 15 s (bands at 25 k-points) and 36 s (bands at 62 k-points) on 16 vCPUs (AMD EPYC).", "r²SCAN+SOC single point with band energies, 8 runs (28 atoms, 12 k-points): from 64 s (bands at 20 k-points) to 2.1 min (bands at 39 k-points) on 16 vCPUs, summing to 11 min.", "Gaussian-process model of a hybrid's correction to the bands, 3 runs: 2 to 3 s each on 4 vCPUs (Intel Xeon), summing to 8 s.", "HSE06+SOC single point with band energies, 5 runs (28 atoms, 6 k-points, bands at 6 k-points, light settings): 4.1 to 13 min each on 16 vCPUs, summing to 36 min.", "r²SCAN+SOC single point with band energies, 12 runs (28 atoms, 12 k-points): from 99 s to 15 min (both of those: bands at 42 k-points) on 16 vCPUs (Intel Xeon), summing to 71 min.", "BoltzTraP2, band interpolation and Boltzmann transport, 3 runs (28 atoms, 17 bands): from 8 s (355 irreducible k-points) to 14 s (666 irreducible k-points) on 4 vCPUs (AMD EPYC), summing to 31 s.", "BoltzTraP2, band interpolation and search for valleys (28 atoms, 17 bands, 161 irreducible k-points): 2 s on 4 vCPUs (AMD EPYC).", "Together these used 32 vCPU-hours."]}}